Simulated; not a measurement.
{"formula": "Ca3Pd2Au", "space_group": "Cmmm", "property": "optical response and colour of a metal", "method": {"name": "r²SCAN", "program": "dft", "known_error": "In our tests on 21 metals, its reflectance near 633 nm missed the measured one by 4 percentage points in the median, but by 19 to 28 in copper, TiN and AuAl₂, and in an earlier test by 38 in VN."}, "notes": ["The spectrum is that of independent particles, without local fields or spin–orbit coupling. The free electrons' damping isn't calculated, but taken as 0.1 eV. The transitions between bands are smeared by 0.1 eV, and their lifetimes, which would smooth peaks and dips, are left out.", "A reflectance is a flat surface's at normal incidence, and the colour is that of its mirror reflection in daylight. They and ε are means over polarisations. The film is free-standing and has that mean ε, and the sunlight is AM1.5G. The sphere is far smaller than the wavelength, and a value for a range is a mean over photon energy.", "The lowest plasmon is taken as the first energy at which ε₁ rises through zero with an ε₂ under 2, or under 5 if that zero is sharp. The strongest peak of energy loss can lie far higher. Over 8 eV ε₁ often grazes zero, so the plasmon can be many eV wide, and another zero could have counted. Its energy hasn't been tested against measurement."], "structure": {"cell": {"a": 5.014, "b": 14.973, "c": 3.55}, "sites": [["Ca", "2a", 0, 0, 0], ["Ca", "4i", 0, 0.3299, 0], ["Pd", "4j", 0, 0.1666, 0.5], ["Au", "2c", 0.5, 0, 0.5]], "relaxed_in": "r²SCAN", "starting_structure": "a calculated one from the Alexandria database"}, "values": {"unscreened_plasma_energy_of_free_electrons_eV": 4.99, "least_unscreened_plasma_energy_over_polarisations_eV": 4.82, "polarisation_of_plasmon_and_onset": "none, as they are those of the mean ε", "lowest_plasmon_eV": 10.51, "interband_onset_eV": null, "reflectance_percent": {"450 nm": 53, "550 nm": 66, "633 nm": 75, "650 nm": 76}, "permittivity_at_633_nm": {"ε1": -12, "ε2": 7.7}, "interband_ε2": {"0.5 eV": 23, "0.75 eV": 31, "1 eV": 38, "1.25 eV": 39, "1.5 eV": 22, "2 eV": 7.0, "3 eV": 4.3, "5 eV": 4.2}, "plasmonic_quality_−ε1/ε2_at_633_nm": 1.5, "colour_CIELAB": {"L*": 85, "a*": 2, "b*": 13, "C*": 13}, "sunlight_absorbed_by_an_opaque_piece_percent": 31, "daylight_through_a_10_nm_film_percent": 47, "width_of_hyperbolic_range_eV": 0.0, "absorption_of_a_small_sphere_in_water_um2_per_um3": {"400 to 700 nm": 39, "700 to 1350 nm": 3.6}, "mean_interband_ε2_from_800_to_2500_nm": 32}, "ground_state": {"method": "r²SCAN", "program": "dft", "energy_above_hull_meV_per_atom": 23, "magnetic_order": "none"}, "notes_on_the_results": {"notes": ["The free electrons' plasma energy is 4.99 eV (5.0 along a, 4.8 along b and 5.2 along c). The mean ε₁ first rises through zero at 4.22 eV, but with an ε₂ of 3.0 that is too damped to count as a plasmon. With such a loss a zero counts only if its width is under a fifth of its energy, and this one's width is 2.61 eV. The lowest zero that is sharp, or has little loss, is the plasmon at 10.51 eV.", "Up to 8 eV, the mean ε₂ of the transitions between bands has local peaks of 44 at 1.1 eV and 5.2 at 5.8 eV. It is already over 1 at 0.3 eV, the lowest energy that is looked at, so no onset is given. A clear window, in which it stays under 1 just above the plasmon, is looked for only where the plasmon lies under 5 eV.", "At 633 nm, depending on the polarisation, it reflects 74% along a, 74% along b and 77% along c, a contrast of 3 points.", "Between 0.5 and 5 eV, a small sphere of it in water absorbs with its most prominent peak at 3.80 eV, where its cross-section for each volume is 75 μm² per μm³ and ε is −1.1 + 3.4i for the polarisation that absorbs most. The sphere's plasmon needs ε₁ near −3.5 and a small ε₂.", "From 0.92 eV to 1.09 eV, ε₁ is negative for one polarisation and positive for another, and that is the widest of several such stretches. But to count as hyperbolic it has to be larger in size than ε₂ in both, and no such range is 0.05 eV wide. Within that stretch it comes nearest at 1.00 eV, where ε is 4.4 + 36i along a, 2.4 + 37i along b and −21 + 49i along c."]}, "run_times": {"this_property": ["r²SCAN single point with independent-particle optics (6 atoms, 432 k-points, 216-point k-mesh for the optics, 108 bands, k·p interpolation between the k-points): 55 s on 4 vCPUs (AMD EPYC)."]}}